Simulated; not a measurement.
{"formula": "Rb2UO2Cl4·2H2O", "space_group": "P-1", "property": "surface energy and band edges", "of": {"face": "(1 -1 0)", "termination": "O, with H at 0.39 Å beneath it as cut"}, "method": {"name": "r²SCAN on a slab, with HSE06 for the band edges that are marked so", "program": "dft", "known_error": "In our tests on ten faces, ionisation energies were on average 0.4 eV off in HSE06 and 0.8 in r²SCAN, and up to 1.1 and 1.7 too low (MgO), and seven faces' affinities 0.3 and 0.4 eV off on average, and up to 0.9 and 1.2; the surface energy is untested."}, "notes": ["The cut breaks 7.9 Rb–O (2.89 to 3.01 Å), 3.9 O–H (0.97 Å) and 3.9 Rb–Cl (3.63 Å) bonds per nm², for the two new faces together.", "The slab is bare and stoichiometric. A learned potential (PET-OMat) chose its cut and starting positions, from which r²SCAN relaxed it, with its middle held. A reconstruction may have been missed.", "The remaining notes are on the crystal's structure and ground state.", "Where empty 5f levels set the gap, that in r²SCAN can be far narrower than a hybrid functional's, and we haven't tested it against measurement.", "With spin–orbit coupling a gap in r²SCAN is usually too narrow, so it needn't be nearer the real one than the gap without."], "caution": "Some of these results are doubtful; see the notes after them.", "structure": {"cell": {"a": 6.834, "b": 6.916, "c": 7.444, "alpha": 91.94, "beta": 100.98, "gamma": 118.91}, "sites": [["Rb", "2i", 0.4301, 0.7588, 0.2571], ["U", "1a", 0, 0, 0], ["O", "2i", 0.2497, 0.9836, 0.9882], ["O", "2i", 0.2502, 0.7701, 0.5767], ["H", "2i", 0.1017, 0.7586, 0.5691], ["H", "2i", 0.2536, 0.6684, 0.6615], ["Cl", "2i", 0.1692, 0.3831, 0.8588], ["Cl", "2i", 0.2074, 0.2236, 0.3431]], "relaxed_in": "r²SCAN", "starting_structure": "a measured one from the Crystallography Open Database", "slab": {"atoms": 45, "thickness_A": 17.7, "surface_cell": {"a": 6.99, "b": 7.44, "gamma": 102.7}}}, "values": {"surface_energy_J_per_m2": 0.15, "ionisation_energy_eV": 7.18, "electron_affinity_eV": 4.58, "ionisation_energy_hse06_eV": 7.92, "electron_affinity_hse06_eV": 3.65, "gap_at_face_eV": 2.6, "tensile_surface_stress_averaged_over_directions_N_per_m": 0.0, "outer_atoms_move_out_from_slab_middle_A": {"O": -0.17}}, "ground_state": {"method": "r²SCAN", "program": "dft", "energy_above_hull_meV_per_atom": 0, "magnetic_order": "none"}, "notes_on_the_results": {"notes": ["Relaxing forms new O–H bonds of 0.96 Å in place of severed ones.", "It moves H atoms by up to 2.9 Å, so the values are of a face that has rearranged, and may no longer end as it was cut.", "The face is weakly bound and r²SCAN lacks long-range dispersion forces, so its surface energy may be too low.", "The band edges in HSE06 rest on its gap for the crystal, of 4.27 eV. Spin–orbit coupling, which is left out, may narrow this gap, as it does those of UO₃'s forms by 0.4 to 1.0 eV (Wei et al., 2025). Without it, HSE06's gaps for four of those are 0.3 to 1.3 eV wider than the measured ones. A uranyl group also absorbs light from about 2.5 eV (Skrodzki et al., 2018, Sci. Rep. 8, 11629), by an excitation within the group, which a band gap leaves out.", "The values leave out spin–orbit coupling, which takes the crystal's gap from 2.60 to 2.34 eV, and can move both band edges."]}, "run_times": {"this_property": ["The learned potential PET-OMat, first guess at the structure, which DFT may not use (15 atoms): 7 s on 4 vCPUs (AMD EPYC).", "The learned potential PET-OMat, screening and relaxations of candidate slabs, 3 runs (at most 128 atoms): from 99 s (1 face) to 8.5 min (14 faces) on 16 vCPUs, summing to 13 min.", "r²SCAN relaxation in a fixed cell, 8 runs (9 k-points, cell with vacuum): from 23 s (30 atoms, 6 steps) to 59 s (45 atoms, 7 steps) on 16 vCPUs, summing to 4.9 min.", "r²SCAN single point, 8 runs (9 k-points, cell with vacuum): from 10 s (30 atoms) to 24 s (45 atoms) on 16 vCPUs, summing to 2.1 min.", "r²SCAN single point, 7 runs: from 16 s (15 atoms, 36 k-points) to 37 s (30 atoms, 4 k-points, cell with vacuum) on 4 vCPUs (Intel Xeon), summing to 3.0 min.", "r²SCAN single point with band energies, 4 runs (45 atoms, 9 k-points, bands at 20 k-points, cell with vacuum): 20 to 57 s each on 16 vCPUs, summing to 2.7 min.", "r²SCAN single point with band energies, 2 runs (15 atoms, bands at 1 k-point): 15 s (3×3×3 k-mesh) and 22 s (48 k-points) on 4 vCPUs (Intel Xeon).", "HSE06 single point with band energies (15 atoms, 48 k-points, bands at 2 k-points): 2.6 min on 16 vCPUs (AMD EPYC).", "HSE06 single point, 4 runs (30 atoms, 4 k-points, cell with vacuum): 5.4 to 7.7 min each on 16 vCPUs, summing to 26 min.", "Together these used 14 vCPU-hours.", "These runs were for 4 cuts of its faces together."]}}